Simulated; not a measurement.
{"formula": "Ca2BiSbO6", "space_group": "R3", "property": "infrared spectrum", "method": {"name": "r²SCAN, from the harmonic vibrations at Γ and the Born charges", "program": "dft", "known_error": "In our tests of r²SCAN on 200 measured infrared and Raman lines of 41 crystals, half of the frequencies were within 1.6% and nine in ten within 7%, soft ones worst, but no intensity was compared with a measurement."}, "notes": ["By symmetry, the optical modes are 9A + 9E, seen in both Raman and infrared spectra.", "Only a few kinds of bond are examined in naming a mode's motion, so it may also stretch others.", "The lines are at their harmonic, transverse frequencies. Stability away from Γ wasn't calculated. Intensities are areas, averaged over directions and for a mole of the formula as it's written. A relative one has the largest as 100. Brackets give the direction of the field that is absorbed. Only the main shares of the kinetic energy are given.", "r²SCAN can greatly overstate the polar distortion of a salt of Pb or Bi, and the frequencies and the static permittivity may then be well off.", "The values leave out spin–orbit coupling.", "The remaining notes are on the crystal's structure and ground state.", "With spin–orbit coupling a gap in r²SCAN is usually too narrow, so it needn't be nearer the real one than the gap without."], "values": {"infrared_active_lines": 18, "strongest_line_cm-1": 347, "its_intensity_km_per_mol": 2939, "total_intensity_km_per_mol": 9461, "highest_polar_longitudinal_frequency_cm-1": 662, "lines": [{"frequency_cm-1": 121, "symmetry": "A (∥ c)", "relative_intensity": 9, "raman_active": true, "kinetic_energy": "Bi 48%, O 21%, Sb 17%"}, {"frequency_cm-1": 138, "symmetry": "E (⊥ c)", "relative_intensity": 15, "raman_active": true, "kinetic_energy": "Bi 53%, O 20%, Sb 17%"}, {"frequency_cm-1": 192, "symmetry": "A (∥ c)", "relative_intensity": 2, "raman_active": true, "kinetic_energy": "Ca 79%"}, {"frequency_cm-1": 201, "symmetry": "E (⊥ c)", "relative_intensity": 4, "raman_active": true, "kinetic_energy": "O 67%, Ca 30%"}, {"frequency_cm-1": 215, "symmetry": "A (∥ c)", "relative_intensity": 17, "raman_active": true, "kinetic_energy": "Ca 71%, O 28%"}, {"frequency_cm-1": 228, "symmetry": "E (⊥ c)", "relative_intensity": 2, "raman_active": true, "kinetic_energy": "Ca 61%, O 29%"}, {"frequency_cm-1": 251, "symmetry": "E (⊥ c)", "relative_intensity": 14, "raman_active": true, "kinetic_energy": "O 47%, Ca 46%"}, {"frequency_cm-1": 291, "symmetry": "A (∥ c)", "relative_intensity": 8, "raman_active": true, "kinetic_energy": "O 77%, Sb 15%", "motion": "bends SbO₆ groups"}, {"frequency_cm-1": 294, "symmetry": "E (⊥ c)", "relative_intensity": 2, "raman_active": true, "kinetic_energy": "O 54%, Ca 28%, Sb 17%"}, {"frequency_cm-1": 320, "symmetry": "A (∥ c)", "relative_intensity": 0, "raman_active": true, "kinetic_energy": "O 80%"}, {"frequency_cm-1": 338, "symmetry": "A (∥ c)", "relative_intensity": 29, "raman_active": true, "kinetic_energy": "O 75%, Sb 17%"}, {"frequency_cm-1": 347, "symmetry": "E (⊥ c)", "relative_intensity": 100, "raman_active": true, "kinetic_energy": "O 76%, Sb 17%", "motion": "bends SbO₆ groups"}, {"frequency_cm-1": 424, "symmetry": "E (⊥ c)", "relative_intensity": 24, "raman_active": true, "kinetic_energy": "O 95%", "motion": "bends SbO₆ groups"}, {"frequency_cm-1": 433, "symmetry": "A (∥ c)", "relative_intensity": 8, "raman_active": true, "kinetic_energy": "O 99%", "motion": "bends SbO₆ groups"}, {"frequency_cm-1": 473, "symmetry": "E (⊥ c)", "relative_intensity": 24, "raman_active": true, "kinetic_energy": "O 99%", "motion": "stretches Sb–O antisymmetrically"}, {"frequency_cm-1": 525, "symmetry": "A (∥ c)", "relative_intensity": 33, "raman_active": true, "kinetic_energy": "O 96%", "motion": "stretches Sb–O antisymmetrically"}, {"frequency_cm-1": 553, "symmetry": "E (⊥ c)", "relative_intensity": 33, "raman_active": true, "kinetic_energy": "O 94%", "motion": "stretches Sb–O antisymmetrically"}, {"frequency_cm-1": 660, "symmetry": "A (∥ c)", "relative_intensity": 0, "raman_active": true, "kinetic_energy": "O 100%", "motion": "stretches Sb–O symmetrically"}]}, "structure": {"cell": {"a": 5.733, "c": 14.983}, "sites": [["Ca", "3a", 0, 0, 0], ["Ca", "3a", 0, 0, 0.4904], ["Bi", "3a", 0, 0, 0.2196], ["Sb", "3a", 0, 0, 0.7064], ["O", "9b", 0.0155, 0.3912, 0.4386], ["O", "9b", 0.0721, 0.6899, 0.2853]], "relaxed_in": "r²SCAN", "starting_structure": "a calculated one from the Alexandria database"}, "ground_state": {"method": "r²SCAN", "program": "dft", "energy_above_hull_meV_per_atom": 43, "magnetic_order": "none"}, "notes_on_the_results": {"notes": ["The Born charges, as means over directions and each element's atoms, are 2.40 for Ca, 4.47 for Bi, 5.39 for Sb and −2.44 for O. A line's dipole needn't follow from the mean Born charges, since their principal values run from −4.02 to −1.53 for O.", "The remaining notes are on the crystal's structure and ground state.", "Without spin–orbit coupling, a wide gap in r²SCAN of an oxide of Bi is typically within about 10% of the measured edge of absorption."]}, "run_times": {"this_property": ["r²SCAN DFPT Γ-point phonons, permittivity and Born charges with their ground state (10 atoms, 4×4×4 k-mesh, further k-points of its own for the field's response): 33 s on 16 vCPUs (Intel Xeon)."]}}